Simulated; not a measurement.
{"formula": "CsAlVF6", "space_group": "Imma", "property": "magnetic ordering temperature, exchange couplings and magnons", "method": {"name": "r²SCAN+U (U = 1 eV on V) fit to collinear orders' energies, with a classical Monte Carlo", "program": "The DFT code and UppASD 6.0.2", "known_error": "On oxides and fluorides with a U it was mostly too low, and came within a quarter of the measured ordering temperature for 7 of 9 in our first test but only 1 of 11 in a second, where it gave 0.1 to 2 times the measured one, and it was far too high for a ferromagnetic iodide."}, "notes": ["These values belong to the calculated collinear order, which may well not be the real one, and another order would have others.", "The couplings are from the energies of collinear orders, with the relaxed crystal held. 14 runs were made, in cells of up to 36 atoms. The k-meshes have 24 to 45 points.", "The Curie–Weiss temperature is much rougher than an ordering temperature, and can have the wrong sign where couplings compete.", "A coupling's neighbours are the number of such pairs that an atom of its first site has, on average.", "With the same couplings, quantum spins S would have mean-field and Curie–Weiss temperatures (S + 1)/S times as large as these classical ones.", "With a U the couplings and magnons may still be too strong. Classical spins order too low, which can hide that in the temperature.", "The remaining notes are on the crystal's structure and ground state.", "In our tests on five chlorides and bromides, the gap in r²SCAN with a U was up to 1.5 eV too narrow. We have tested no fluoride, whose gap may be several eV too narrow.", "r²SCAN+U can choose the wrong magnetic order, or give one to a crystal that really has none."], "caution": "The crystal's structure or ground state is in some doubt; see the notes after the results.", "values": {"curie_temperature_K": 0.82, "mean_field_temperature_K": 2.3, "curie_weiss_temperature_K": 2.3, "model_keeps_the_order": true, "magnon_bandwidth_meV": 0.81, "spin_wave_stiffness_meV_Å2": 0.55, "exchange_stiffness_pJ_per_m": 0.0, "mean_spins_with_what_they_induce_μB": {"V": 3.0}, "chief_couplings": [{"pair": "V–V", "distance_Å": 3.7, "neighbours": 2, "J_meV": 0.28}, {"pair": "V–V", "distance_Å": 6.2, "neighbours": 4, "J_meV": 0.01}, {"pair": "V–V", "distance_Å": 7.11, "neighbours": 2, "J_meV": 0.0}, {"pair": "V–V", "distance_Å": 7.22, "neighbours": 8, "J_meV": 0.0}, {"pair": "V–V", "distance_Å": 7.4, "neighbours": 2, "J_meV": 0.0}]}, "structure": {"cell": {"a": 7.109, "b": 7.398, "c": 10.164}, "sites": [["Cs", "4e", 0, 0.25, 0.6157], ["Al", "4c", 0.25, 0.25, 0.25], ["V", "4a", 0, 0, 0], ["F", "4e", 0, 0.25, 0.2893], ["F", "4e", 0, 0.25, 0.9103], ["F", "16j", 0.2163, 0.078, 0.1278]], "relaxed_in": "r²SCAN+U (U = 1 eV on V)", "starting_structure": "a calculated one from the Alexandria database"}, "ground_state": {"method": "r²SCAN+U", "program": "dft", "energy_above_hull_meV_per_atom": 0, "magnetic_order": "ferromagnetic", "kind_of_order_is_decided_in_this_method": false}, "notes_on_the_results": {"notes": ["They are fitted to E = −Σ J e·e over pairs of unit vectors, so a positive J favours parallel spins. There are 6 couplings, out to 7.4 Å, which take in those of longer bonds. The fit misses the energies by 0.00 meV per spin, where those energies span 0.60 meV per spin.", "All of one atom's couplings add up to: V +0.60 meV.", "In the model this order is stable against every small turn, so no spiral, canting or other order lies lower.", "The magnons are from linear spin-wave theory without anisotropy. Their stiffness is the geometric mean of three principal values that run from 0.16 to 2.6 meV Å².", "The remaining notes are on the crystal's structure and ground state.", "The magnetic order is undecided, since the lowest states are too close to rank with confidence.", "The gap depends on the order: in r²SCAN+U and on the same k-points, another state, with opposed spins and no net moment, has a gap that is 0.12 eV wider."]}, "run_times": {"this_property": ["r²SCAN+U single point, 2 runs (18 atoms, 45 k-points, spin-polarised): 23 to 26 s each on 4 vCPUs (Intel Xeon).", "r²SCAN+U single point, 12 runs (36 atoms, 24 k-points, spin-polarised): 14 to 34 s each on 16 vCPUs (Intel Xeon), summing to 4.8 min.", "UppASD, classical Heisenberg Monte Carlo temperature scan with the model's ground state and spin waves (2 spins and 18 couplings per cell, supercells of some thousands of spins): 17 s on 16 vCPUs (AMD EPYC).", "Together these used 84 vCPU-minutes."]}}